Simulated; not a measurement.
{"formula": "Ta5Cr4Al", "space_group": "P4/mmm", "property": "band gap", "method": {"name": "HSE06, without phonons or spin–orbit coupling", "program": "dft", "known_error": "In our tests HSE06 closed several narrow gaps, of up to 0.3 eV, and an optical one of 0.75 eV. A zero can also be false where the real crystal has a lower symmetry."}, "notes": ["The remaining notes are on the crystal's structure and ground state.", "r²SCAN puts the magnetic metals Cr, Fe and Co too low in energy beside many of their compounds, so one that has been made can seem unstable, most of all where that element is among its competing phases.", "r²SCAN can give a metal moments that are too large, or that the real one lacks, and can choose the wrong order."], "caution": "The crystal's structure or ground state is in some doubt; see the notes after the results.", "values": {"band_gap_eV": 0.0}, "structure": {"cell": {"a": 3.134, "c": 15.422}, "sites": [["Ta", "1a", 0, 0, 0], ["Ta", "2g", 0, 0, 0.199], ["Ta", "2g", 0, 0, 0.3912], ["Cr", "2h", 0.5, 0.5, 0.0993], ["Cr", "2h", 0.5, 0.5, 0.3018], ["Al", "1d", 0.5, 0.5, 0.5]], "relaxed_in": "r²SCAN", "starting_structure": "a guess, made by putting other elements into a known structure and scaling its cell"}, "ground_state": {"method": "r²SCAN", "program": "dft", "energy_above_hull_meV_per_atom": 123, "band_gap_eV": 0.0, "band_gap_with_spin_orbit_eV": 0.0, "magnetic_order": "antiferromagnetic", "kind_of_order_is_decided_in_this_method": false}, "notes_on_the_results": {"notes": ["The remaining notes are on the crystal's structure and ground state.", "The magnetic order is undecided, since the lowest states are too close to rank with confidence."]}, "run_times": {"this_property": ["HSE06 single point with band energies (20 atoms, 81 k-points, bands at 12 k-points, spin-polarised): 90 s on 32 vCPUs (AMD EPYC).", "HSE06 single point (20 atoms, 81 k-points, spin-polarised): 73 s on 16 vCPUs (AMD EPYC).", "Together these used 67 vCPU-minutes."]}}